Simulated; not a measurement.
{"formula": "Sc2SeS2", "space_group": "Immm", "property": "vacancy", "of": {"defect": "Sc vacancy", "charge": 0}, "method": {"name": "r²SCAN supercell, relaxed in a fixed cell", "program": "dft", "known_error": "In 25 pure metals the vacancy's energy was 0.3 eV from the measured one on average and up to 1.1 eV off, and five vacancies other than O's in compounds with a gap were 0.2 to 1.1 eV too low; no alloy or metallic compound was checked, and of magnetic compounds only two oxides, whose O vacancies were 0.3 and 0.9 eV too high."}, "notes": ["It is in a supercell of 60 atoms that repeats every 10.2 Å.", "In the compound the chemical potential of Sc is at most its element's, and wherever it is lower, the vacancy costs less by as much.", "Only the neutral defect was calculated, though in a crystal with a gap a charged one may cost less.", "The remaining notes are on the crystal's structure and ground state.", "The gap in r²SCAN is typically 20 to 30% too narrow, by our tests."], "structure": {"cell": {"a": 3.765, "b": 5.112, "c": 11.86}, "sites": [["Sc", "4i", 0, 0, 0.1631], ["Se", "2b", 0, 0.5, 0.5], ["S", "4j", 0.5, 0, 0.3098]], "relaxed_in": "r²SCAN", "starting_structure": "a calculated one, made by putting other elements into a structure from the Materials Project or the Crystallography Open Database and relaxing it with the learned potential PET-OMat"}, "values": {"formation_energy_with_its_atom_put_in_its_element_eV": 8.37, "the_same_with_no_atom_moved_eV": 9.11, "element_as": "hcp Sc (space group P6_3/mmc, ferromagnetic in r²SCAN, unlike the real metal; the moments lower that metal by about 40 meV per Sc atom)", "change_of_net_moment_muB": 1.0}, "ground_state": {"method": "r²SCAN", "program": "dft", "energy_above_hull_meV_per_atom": 13, "magnetic_order": "none"}, "notes_on_the_results": {"notes": ["Relaxing moves the nearest atoms: 4 S by between 1.17 Å inwards and 0.27 Å outwards; 2 Se by 0.05 Å outwards on average. The distances that shorten by 0.4 Å or more, to under 3.6 Å, are 1 S–S from 3.48 to 2.06 Å, 1 S–S from 3.48 to 2.93 Å, 1 S–Se from 3.89 to 3.36 Å and 1 S–S from 5.11 to 3.59 Å.", "The crystal's gap in r²SCAN is 1.57 eV, and the vacancy leaves 1.0 empty states in it, about 0.7 eV above the valence band.", "A learned potential (PET-OMat) gave DFT its first guess. It also pushed the atoms around this vacancy to look for other minima, and the lowest that it reached in that way led DFT to the form that counts. Such a search can miss a still lower one. Seven further starting structures for DFT had a new bond between two of the vacancy's anions, or one anion moved into the empty site. Those gave no clearly lower form. Also relaxed: the same site from a starting structure with an anion in the empty site, 0.12 eV higher (its largest move is Se's 1.70 Å and its shortest new contact is S–Se at 2.21 Å); the same site from a starting structure with bonded anions, 0.41 eV higher (its largest move is S's 0.94 Å and its shortest new contact is S–Se at 2.27 Å); the same site from its first guess, 0.42 eV higher (its largest move is S's 0.15 Å)."]}, "run_times": {"this_property": ["The learned potential PET-OMat, relaxations of a supercell with a vacancy (59 atoms, 1 defect position): 33 s on 16 vCPUs (AMD EPYC).", "r²SCAN relaxation in a fixed cell, 17 runs (4 k-points): from 23 s (59 atoms, 8 steps) to 81 s (59 atoms, spin-polarised, 6 steps) on 16 vCPUs, summing to 15 min.", "r²SCAN single point, 21 runs (59 atoms, spin-polarised): from 17 s (4 k-points) to 2.4 min (3×3×3 k-mesh) on 16 vCPUs, summing to 16 min.", "r²SCAN single point, 2 runs (5 atoms): 4 s (48 k-points) and 5 s (324 k-points) on 4 vCPUs (Intel Xeon 6975P-C).", "Together these used 8.3 vCPU-hours.", "Its runs, timed or not, include those on the perfect crystal, but not any shared ones behind its element's energy."]}}